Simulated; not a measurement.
{"formula": "Ag2CdSiS4", "space_group": "Pmn2_1", "property": "point defect", "of": {"defect": "F on S's site", "site": ["S", "2a", 0, 0.3945, 0.8677]}, "method": {"name": "r²SCAN supercell at one k-point, searched from several starting structures in PBEsol, corrected for its size, and set against HSE06's band edges", "program": "VASP 6.6.1, with our DFT code for the band edges and the permittivity, and pydefect 0.10.1 for the correction", "known_error": "Twenty donors' levels were 0.15 eV from measured ones on average, but the seven deeper than 0.1 eV were 0.4 off and the worst 1.4; formation energies were 0.5 eV off for Schottky and Frenkel pairs, nearly all in halides, and a like calculation of neutral oxygen vacancies was 0.8 eV off."}, "notes": ["Charges from +1 to −1 were calculated, in a supercell of 48 atoms whose images lie 9.7 Å apart. There, at one mean-value k-point, away from Γ, VASP relaxed twelve defect structures with PBEsol, and then, with r²SCAN, the best at each charge that the defect held. A relaxation stops, often at its first step in the second functional, once it is predicted to gain under 4 meV more in the first or 8 meV in the second, and that gain is counted. One that runs out of steps may have up to 50 meV left. The size correction (after Kumagai and Oba) uses a static permittivity of 8.1 to 9.3 by axis. Of three sites it is on the one that is lowest at a charge of +1, by 0.09 and 0.14 eV in PBEsol. Its other charges were started only there, and on another site its levels may differ.", "F₂ is taken as no richer than at 1000 K and 1 bar, and all else is at 0 K.", "Only the nearest neighbours are listed, so longer bonds may be left out.", "The remaining notes are on the crystal's structure and ground state.", "r²SCAN puts Cu's and Ag's filled d levels too high, so such a compound's gap is typically 0.6 to 1.1 eV too narrow, and can close."], "values": {"host_band_gap_eV": 2.2, "stable_charges": [1, -1], "transition_levels": [{"charges": "+1/-1", "above_valence_band_eV": 1.57, "below_conduction_band_eV": 0.63}], "formation_energy_with_fermi_level_at_valence_band_top_eV": {"+1": 0.04, "0": 1.87, "-1": 3.18}, "formation_energy_with_fermi_level_in_mid_gap_eV": 1.14, "growth_for_these_energies": {"favours_the_defect": "most", "chemical_potentials_from_elements_at_0_K_eV": {"F": -3.98, "S": -0.66}, "in_equilibrium_with": ["elemental Ag", "solid SiF₄ from the Materials Project", "solid Cd₂SiS₄ from Alexandria"]}, "capture_of_a_carrier": {"charge_before": -1, "captures": "hole", "zero_phonon_line_eV": 1.31, "relaxation_energy_eV": 0.32, "mean_phonon_energy_meV": 28, "huang_rhys_factor": 11.1, "classical_barrier_to_nonradiative_capture_eV": 0.79, "emission_peak_if_radiative_eV": 1.0, "emission_width_at_300_K_eV": 0.31}}, "structure": {"cell": {"a": 7.649, "b": 7.043, "c": 6.607}, "sites": [["Ag", "4b", 0.2397, 0.1732, 0], ["Cd", "2a", 0, 0.3631, 0.4813], ["Si", "2a", 0, 0.6766, 0.9833], ["S", "2a", 0, 0.3945, 0.8677], ["S", "2a", 0, 0.6814, 0.3056], ["S", "4b", 0.2263, 0.828, 0.8799]], "relaxed_in": "r²SCAN", "starting_structure": "a calculated one from the Materials Cloud three-dimensional crystals database, as copied in the data set Massive Atomic Diversity"}, "ground_state": {"method": "r²SCAN", "program": "our DFT code", "energy_above_hull_meV_per_atom": 0, "magnetic_order": "none"}, "notes_on_the_results": {"notes": ["Aligned by the mean electrostatic potential, HSE06's valence-band top lies 0.50 eV below r²SCAN's, and its conduction-band bottom 0.19 eV above r²SCAN's, whose gap is 1.51 eV with the supercell's settings. Unless it is said below, a deep level stays put while those edges move, so its depth changes by that edge's shift.", "The level (+1/−1) takes more than one electron at once (negative U), and there the charge 0 lies 0.26 eV higher.", "At a charge of +1, it has 1 Si at 1.61 Å, where S had 1 Si at 2.13 Å, 2 Ag at 2.56 Å and 1 Cd at 2.56 Å, and lies 0.7 Å off the site, and 2 Ag atoms have moved 0.7 Å away from the defect's site. At a charge of −1, it has 1 Si at 1.61 Å, where S had 1 Si at 2.13 Å, 2 Ag at 2.56 Å and 1 Cd at 2.56 Å, and lies 0.9 Å off the site, and one Cd atom has moved 1.4 Å off its site.", "At a charge of −1 the defect can capture a hole from the valence-band top, which frees 1.31 eV. The atoms then move, by 3.9 amu^½ Å in mass-weighted distance, and give 0.32 eV to phonons, so the emission peaks at 1.00 eV. Of that relaxation, 0.09 eV is the correction for the cell's size, mostly for the ions' polarisation beyond it. The motion and its forces are only those within the cell. By the forces that set off that motion, the phonons' mean energy is 28 meV, and so the Huang–Rhys factor is 11. That makes the band 0.22 eV wide at half its height in the cold, and 0.31 eV at 300 K. The two states' parabolas cross 0.79 eV up, which is the classical barrier to capture without light. Any error in HSE06's gap passes into these energies. This capture is at the level (0/−1), 1.31 eV above the valence-band top and 0.89 eV below the conduction-band bottom. That isn't among the levels above, since the state at a charge of 0 misses being stable by 0.26 eV where it comes nearest. In that state, with one unpaired electron and 50% of the atoms' spin on one Cd and two Ag, it has 1 Si at 1.63 Å, where S had 1 Si at 2.13 Å, 2 Ag at 2.56 Å and 1 Cd at 2.56 Å, and lies 0.8 Å off the site, and one Cd atom has moved 1.2 Å off its site. Stiff modes rule the phonons' mean energy, so the Huang–Rhys factor is a lower bound. In our tests in GaN, this method's emission peaks were 0.15 to 0.9 eV too low."]}, "run_times": {"this_property": ["Our DFT code, r²SCAN single point (16 atoms, 36 k-points): 16 s on 4 vCPUs (AMD EPYC).", "Our DFT code, HSE06 single point (16 atoms, 36 k-points): 73 s on 16 vCPUs (AMD EPYC).", "Our DFT code, r²SCAN single point with band energies (16 atoms, 54 k-points, bands at 4 k-points): 20 s on 4 vCPUs (AMD EPYC).", "Our DFT code, r²SCAN DFPT Γ-point phonons, permittivity and Born charges with their ground state (16 atoms, 48 k-points, further k-points of its own for the field's response): 98 s on 16 vCPUs (AMD EPYC).", "pydefect, finite-size charge corrections, 15 runs: 2 to 3 s each on 4 vCPUs, summing to 35 s.", "Its runs, timed or not, include those on the perfect crystal, and any on an element, but not those behind its hull of competing phases."]}}